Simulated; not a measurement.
{"formula": "Cu3SbSe4", "space_group": "I-42m", "property": "dilute substitutional solute", "of": {"solute": "Pd"}, "method": {"name": "r²SCAN supercell, relaxed in a fixed cell and corrected for its strain", "program": "dft", "known_error": "In pure non-magnetic metals, plain r²SCAN missed 22 measured heats of solution by 0.13 eV on average and up to 0.5, 32 changes of volume by 0.6 Å³ and up to 3.8, with transition metals' the worst, and 18 bindings with a vacancy by 0.07 eV and up to 0.2, and all three heats at saturation were 0.3 to 0.7 eV too high; no compound was checked."}, "notes": ["One atom of Pd took the place of one of Sb or Cu or Se in a supercell of 48 atoms that repeats every 10.6 Å, and the atoms were relaxed in the fixed cell. Each of four unlike sites was calculated.", "An element's sites are numbered in the order in which the structure lists them.", "The values leave out spin–orbit coupling.", "The remaining notes are on the crystal's structure and ground state.", "r²SCAN puts Cu's and Ag's filled d levels too high, so such a compound's gap is typically 0.6 to 1.1 eV too narrow, and can close."], "caution": "The crystal's structure or ground state is in some doubt; see the notes after the results.", "structure": {"cell": {"a": 5.665, "c": 11.284}, "sites": [["Cu", "2a", 0, 0, 0], ["Cu", "4d", 0, 0.5, 0.25], ["Sb", "2b", 0, 0, 0.5], ["Se", "8i", 0.2343, 0.2343, 0.1336]], "relaxed_in": "r²SCAN", "starting_structure": "a measured one from the Crystallography Open Database"}, "values": {"replaces": "Sb", "heat_of_solution_from_its_element_eV": -0.14, "chemical_potential_of_the_replaced_atom_for_that_heat_from_its_element_eV": -0.5, "heat_of_solution_at_saturation_eV": 0.65, "change_of_volume_Å3_per_solute_atom": -17.0}, "ground_state": {"method": "r²SCAN", "program": "dft", "energy_above_hull_meV_per_atom": 0, "magnetic_order": "none"}, "notes_on_the_results": {"notes": ["Its heat of solution on Sb is −0.14 eV, counted from fcc Pd (space group Fm-3m, ferromagnetic in r²SCAN, unlike the real metal; the moments lower that metal by about 10 meV per Pd atom), so dissolving it gives off heat. That is for the growth of the host that favours the solute most, with a chemical potential, counted from the element at 0 K, of −0.50 eV for Sb, in equilibrium with solid CuSe from our own calculations and solid Sb₂Se₃ from the Materials Project. The heat would be 0.22 eV on Cu1, 0.31 eV on Cu2 and 0.93 eV on Se, in the growth that favours each. So those differences needn't be site preferences. The Pd prefers the site of Sb to that of Cu1 by 0.36 eV where the host is grown poorest in Sb or Cu, and the site of Sb to that of Cu1 by 0.26 eV where it is poorest in Se. At saturation the heat on Sb is 0.65 eV, with chemical potentials, counted from the elements at 0 K, of −0.68 eV for Pd and −0.39 eV for Sb, in equilibrium with solid CuSe from our own calculations and solid CuPdSbSe₃ from OQMD. That heat depends on how stable solid CuSe and solid CuPdSbSe₃ really are, for which only a predicted structure was used. The higher the heat at saturation, the less dissolves.", "With the Pd on Sb, relaxing moves the nearest atoms: 4 Se by 0.15 Å inwards. The Pd stays on the site, and as nearest neighbours has 4 Se at 2.46 Å. By the cell's stress and the host's bulk modulus, each atom of Pd would shrink the crystal by 17.0 Å³, or 75% of a mean atom's volume. For the fixed cell's strain, 0.04 eV has been taken off its energy there. For a large misfit, larger cells changed the heats by up to 0.2 eV in our three tests, and may change them by more. The Pd has next to no moment.", "On Cu1 the Pd would change the volume by +5.0 Å³, and has 4 Se at 2.47 Å. On Cu2 it would change the volume by +5.4 Å³, and has 4 Se at 2.46 Å. On Se it would change the volume by −6.6 Å³, and has 1 Se at 2.51 Å, 1 Sb at 2.55 Å and 3 Cu at 2.61 to 2.65 Å.", "No site between the atoms was calculated. Each cell was relaxed again after the Pd had been pushed 0.3 Å off its place, so that no symmetry could hold it. That gained no more than 0.02 eV. A lower form may still have been missed. Zero-point motion and the entropy of vibrations are left out.", "The remaining notes are on the crystal's structure and ground state.", "Learned potentials relaxed some other structures of this formula and put them higher, and DFT didn't calculate them, so one may still be lower."]}, "run_times": {"this_property": ["Choice of a supercell: 3 s on 16 vCPUs (AMD EPYC).", "r²SCAN single point (8 atoms, 900 k-points): 46 s on 16 vCPUs (AMD EPYC).", "r²SCAN single point, 10 runs: from 46 s (8 atoms, 900 k-points) to 6.6 min (48 atoms, 150 k-points) on 16 vCPUs (AMD EPYC), summing to 34 min.", "r²SCAN relaxation in a fixed cell, 12 runs (48 atoms, 3×3×3 k-mesh): from 83 s (4 steps) to 4.1 min (13 steps) on 16 vCPUs (AMD EPYC), summing to 25 min.", "Together these used 16 vCPU-hours.", "Its runs, timed or not, include those on the perfect crystal, but not any shared ones behind its elements' energies and its competing phases."]}}